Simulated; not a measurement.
{"material": "Pm-3n Nb₃Au(100) on I-43d Y₂C₃(100)", "family": "joints between two conductors", "design": {"substrate": "Y2C3", "film": "Nb3Au", "fit": 1}, "method": "One abrupt interface between two stoichiometric slabs in vacuum, at 0 K, with the film strained to the substrate. Indices are on the axes of each space group's standard setting. Each crystal was relaxed beforehand in r²SCAN+rVV10 in VASP. The learned potential PET-MAD ranked its faces and endings, and with D3 chose the arrangement, and but for magnetic metals and some other magnets set the film's thinning and inner displacements and each slab's far face, which DFT holds as they are. r²SCAN+rVV10 in our DFT code (PAW, 480 eV, dipole correction) relaxed up to 6 Å on each side of the interface, and the same atoms of each slab alone, for up to three pairs of endings. The values are those of the pair with the highest work of separation less the cost of its two cuts, which is the potential's less what the bare slabs gain in DFT.", "check_against_measurements": {"summary": "The works were compared with published values for 30 pairs. The 6 pairs of solid elements, whose values rest on estimated surface energies, were 0.27 J/m² off (root mean square), but the 24 of a metal on a carbide, nitride or boride, mostly measured as liquid drops and then raised by 28% (the median by which the solid metals' calculated surface energies exceed their liquids' measured surface tensions), were 1.3 J/m² too high on average, and their differences hardly beat predicting none (1.15 against 1.26 J/m²). The work functions of 41 faces, nearly all of elements, were 0.31 eV off, and 0.11 eV too low on average. Works between other compounds, and the distance, are unchecked. About a fifth of the library was added after this comparison: most of its magnets, ordered alloys and semimetals, every crystal of over 24 atoms, and those with Pr, Nd or a noble gas.", "properties": {"work of separation": {"bar": "missed, with an error in a change of 1.18 J/m², against a bar of 0.45 and 1.44 for predicting no change", "least_change_taken_as_resolved": "1.45 J/m²"}, "contact potential": {"bar": "missed, with an error in a change of 0.41 eV, against a bar of 0.30 and 0.82 for predicting no change", "least_change_taken_as_resolved": "0.45 eV"}}}, "warnings": ["Nothing tests how far the two crystals would react in time, or whether this interface could be grown. Other faces, endings or oxygen contents can give very different values."], "caution": "Some of these results are doubtful; see the notes after them.", "substrate": {"formula": "Y2C3", "space_group": "I-43d", "lattice_lengths_A": [8.221, 8.221, 8.221], "face": "(100)", "cells_in_the_ending": 1, "outer_planes_before_relaxing": "C₄, Y₂C at 0.4 Å, Y₂C at 1.7 Å, C₄ at 2.1 Å", "on_the_relaxed_bare_face": "each element's outermost atom lies at a depth of 0.0 Å for C and 0.5 Å for Y", "bare_work_function_eV": 3.72}, "film": {"formula": "Nb3Au", "space_group": "Pm-3n", "lattice_lengths_A": [5.203, 5.203, 5.203], "face": "(100)", "cells_in_the_ending": 1, "outer_planes_before_relaxing": "Nb, Nb₂Au at 1.3 Å, Nb at 2.6 Å", "on_the_relaxed_bare_face": "each element's outermost atom lies at a depth of 0.0 Å for Nb and 0.9 Å for Au", "note": "The lattice lengths are the unstrained crystal's, and the bare levels the strained film's.", "bare_work_function_eV": 3.87}, "fit": "5 cells of Nb₃Au(100) on 2 of Y₂C₃(100), with [02-1] along [01-1], in 135.2 Å² and 220 atoms; the film is strained by −0.1% and −0.1% in the plane and +0.3% along its normal", "values": {"work_of_separation_J_per_m2": 2.79, "shortest_distance_across_A": 2.06, "contact_potential_eV": 0.15}, "standard_errors": {}, "definitions": {"work_of_separation_J_per_m2": "The energy to part the interface into two relaxed slabs, with the film still strained.", "shortest_distance_across_A": "The shortest distance between an atom of the substrate and one of the film.", "contact_potential_eV": "The film's work function less the substrate's, on the bare faces that join."}, "search": ["the learned potential PET-MAD, with D3's dispersion, relaxed 120 placings of 6 pairs of endings, and has a work of separation of 3.13 J/m² for this one", "Y₂C₃ ends, before relaxing and in one cell of its face, in C₄, Y₂C at 0.4 Å, Y₂C at 1.7 Å, C₄ at 2.1 Å", "Nb₃Au ends, before relaxing and in one cell of its face, in Nb, Nb₂Au at 1.3 Å, Nb at 2.6 Å"], "other_endings": ["in the same DFT with Y₂C₃ ending in Y₂C, Y₂C at 1.3 Å, C₄ at 1.7 Å, Y₂C at 2.1 Å and Nb₃Au ending in Nb₂Au, Nb at 1.3 Å, Nb₂Au at 2.6 Å, which ranks 0.09 J/m² behind: contact potential +1.63 eV and work of separation 2.62 J/m², with a bare work function of 2.91 eV for Y₂C₃, a bare work function of 4.55 eV for Nb₃Au and Nb–C nearest across (its joined cell's furthest atom, of C, moved 1.45 Å; less sure, for a rearranged joined cell)", "in the same DFT with Y₂C₃ ending in C₂, Y₂C at 0.4 Å, Y₂C at 1.7 Å, C₄ at 2.1 Å, which ranks 0.14 J/m² behind: contact potential +1.00 eV and work of separation 2.62 J/m², with a bare work function of 2.86 eV for Y₂C₃ and Nb–C nearest across (its joined cell's furthest atom, of Nb, moved 1.49 Å; less sure, for a rearranged joined cell)"], "bonding": "shortest distance across 2.06 Å (Nb–C, the film's atom first); contacts within 1.17 times their covalent radii and 0.7 Å of both atoms' shortest: Nb–C 17.8 per nm² at 2.06–2.69 Å, Au–C 0.7 per nm² at 2.48 Å, Nb–Y 1.5 per nm² at 3.06 Å, Au–Y 2.2 per nm² at 3.12–3.20 Å", "structure": {"cell_A": [[8.221, 8.221, 0.0], [-8.221, 8.221, 0.0], [0.0, 0.0, 38.4]], "symbols": "C Y Y Y Y C C C C C C Y Y Y Y C C C C C C Y Y Y Y C C C C C C Y Y Y Y C C C C C C Y Y Y Y C C C C C C Y Y Y Y C C C C C C Y Y Y Y C C C C C C Y Y Y Y C C C C C C Y Y Y Y C C C C C C Y Y Y Y C C C C C C Y Y Y Y C C C C C C Y Y Y Y C C C C C Nb Nb Au Nb Nb Nb Au Nb Nb Nb Au Nb Nb Nb Au Nb Nb Nb Au Nb Nb Nb Au Nb Nb Nb Au Nb Nb Nb Au Nb Nb Nb Au Nb Nb Nb Au Nb Nb Nb Au Nb Nb Nb Au Nb Nb Nb Au Nb Nb Nb Au Nb Nb Nb Au Nb Nb Nb Au Nb Nb Nb Au Nb Nb Nb Au Nb Nb Nb Au Nb Nb Nb Au Nb Nb Nb Au Nb Nb Nb Au Nb Nb Nb Au Nb Nb Nb Au Nb Nb Nb Au Nb", "substrate_atoms": 120, "positions_from_the_learned_potential_A": [[-6.06, 8.29, 6.94], [-0.16, 15.74, 7.1], [-3.67, 8.66, 7.35], [1.77, 2.4, 8.39], [2.54, 5.71, 8.45], [-6.06, 8.15, 8.26], [-0.04, 5.58, 8.55], [-3.95, 10.7, 8.51], [0.42, 4.34, 8.47], [-4.28, 11.98, 8.52], [-1.53, 8.29, 8.72], [5.73, 5.91, 9.25], [-1.54, 10.77, 9.18], [-4.59, 8.59, 10.43], [0.42, 7.83, 10.34], [-2.16, 8.36, 9.95], [3.74, 6.12, 10.68], [0.39, 2.1, 10.64], [2.38, 6.24, 10.77], [1.73, 1.9, 10.74], [-2.04, 12.33, 11.04], [-4.48, 11.93, 11.17], [0.42, 4.54, 11.16], [5.75, 6.55, 12.42], [-1.66, 9.9, 12.36], [-2.06, 12.35, 12.4], [-4.11, 9.91, 12.78], [0.0, 6.53, 12.78], [-4.11, 8.58, 12.78], [0.0, 7.86, 12.78], [2.06, 4.11, 13.14], [1.64, 1.64, 13.19], [2.47, 6.58, 13.19], [-0.42, 12.75, 14.44], [-3.66, 11.92, 14.36], [2.08, 4.32, 14.47], [-0.36, 10.28, 14.84], [4.56, 6.08, 15.38], [-1.67, 10.49, 14.76], [5.78, 6.23, 14.92], [-6.18, 8.22, 15.24], [-0.4, 16.03, 15.3], [-3.77, 8.71, 15.19], [1.54, 2.49, 16.53], [2.46, 5.76, 16.5], [-6.17, 8.25, 16.6], [-0.07, 5.79, 16.68], [-4.2, 10.77, 16.52], [-0.15, 4.52, 16.98], [-4.38, 11.63, 17.56], [-1.95, 8.3, 16.96], [5.72, 5.93, 17.76], [-1.76, 10.78, 17.24], [-4.62, 9.14, 18.33], [0.21, 7.79, 18.34], [-2.34, 8.05, 18.19], [3.59, 6.38, 18.7], [0.32, 2.2, 19.21], [2.34, 6.49, 19.28], [1.63, 1.85, 19.3], [2.16, 8.29, 6.94], [-0.16, 7.52, 7.1], [4.55, 8.66, 7.35], [1.77, 10.62, 8.39], [-5.68, 5.71, 8.45], [2.16, 8.15, 8.26], [-0.04, 13.8, 8.55], [4.27, 10.7, 8.51], [0.42, 12.56, 8.47], [3.94, 11.98, 8.52], [6.69, 8.29, 8.72], [-2.49, 5.91, 9.25], [-1.54, 2.55, 9.18], [3.64, 8.59, 10.43], [-7.8, 7.83, 10.34], [6.06, 8.36, 9.95], [-4.48, 6.12, 10.68], [0.39, 10.32, 10.64], [-5.84, 6.24, 10.77], [1.73, 10.12, 10.74], [-2.04, 4.11, 11.04], [3.74, 11.93, 11.17], [0.42, 12.76, 11.16], [-2.47, 6.55, 12.42], [-1.66, 1.68, 12.36], [-2.06, 4.12, 12.4], [4.11, 9.91, 12.78], [0.0, 14.75, 12.78], [4.11, 8.58, 12.78], [-0.0, 16.08, 12.78], [2.06, 12.33, 13.14], [1.64, 9.86, 13.19], [-5.75, 6.58, 13.19], [-0.41, 4.54, 14.36], [4.5, 11.93, 14.36], [2.05, 12.45, 14.49], [-0.32, 2.1, 14.9], [-3.76, 6.16, 15.14], [-1.65, 1.81, 14.75], [-2.47, 6.14, 14.84], [2.12, 8.14, 15.22], [-0.41, 7.77, 15.18], [4.61, 8.65, 15.17], [1.58, 10.62, 16.44], [-5.75, 5.76, 16.52], [1.84, 8.19, 16.52], [0.01, 14.05, 17.1], [4.11, 10.61, 16.59], [-0.45, 12.76, 16.93], [4.43, 11.82, 16.97], [6.29, 8.28, 17.42], [-2.5, 5.64, 17.39], [-1.58, 2.42, 17.06], [3.87, 8.75, 18.34], [0.47, 15.94, 18.53], [6.27, 8.35, 18.78], [-4.62, 6.0, 19.16], [-0.49, 10.62, 19.48], [2.48, 13.44, 19.1], [0.31, 10.32, 18.38], [6.26, 8.19, 31.33], [3.68, 7.34, 31.34], [4.14, 10.23, 31.46], [-1.61, 2.83, 30.31], [4.56, 8.99, 28.9], [3.73, 11.46, 28.9], [7.43, 8.59, 28.83], [-1.61, 2.83, 27.65], [6.21, 8.16, 26.3], [3.74, 7.35, 26.3], [4.15, 10.22, 26.3], [-1.6, 2.77, 25.06], [4.57, 8.96, 23.68], [3.73, 11.42, 23.7], [7.42, 8.55, 23.66], [-1.58, 2.84, 22.41], [6.23, 8.18, 20.88], [3.81, 7.08, 20.97], [4.17, 10.18, 21.09], [-1.58, 2.79, 19.92], [-3.61, 4.9, 31.33], [2.04, 12.27, 31.34], [-5.72, 6.94, 31.46], [-3.25, 7.77, 30.31], [-5.3, 5.7, 28.9], [-6.13, 8.17, 28.9], [-2.43, 5.3, 28.83], [-3.25, 7.76, 27.65], [-3.66, 4.87, 26.3], [2.1, 12.28, 26.3], [-5.71, 6.93, 26.3], [-3.26, 7.75, 25.05], [-5.31, 5.7, 23.71], [-6.17, 8.15, 23.75], [-2.46, 5.26, 23.71], [-3.21, 7.79, 22.52], [-3.68, 4.82, 21.06], [2.09, 12.37, 21.26], [-5.75, 7.12, 21.22], [-3.1, 7.35, 19.95], [1.33, 6.55, 31.33], [-1.25, 5.69, 31.34], [-0.79, 8.59, 31.46], [1.68, 9.41, 30.31], [-0.37, 7.35, 28.9], [-1.2, 9.82, 28.9], [2.5, 6.94, 28.83], [1.68, 9.41, 27.65], [1.28, 6.52, 26.3], [-1.19, 5.7, 26.3], [-0.78, 8.58, 26.3], [1.69, 9.41, 25.07], [-0.38, 7.29, 23.78], [-1.21, 9.79, 23.75], [2.54, 6.89, 23.68], [1.69, 9.35, 22.54], [1.31, 6.56, 21.1], [-1.26, 5.62, 21.17], [-0.74, 8.46, 21.23], [1.63, 9.96, 20.06], [-0.32, 11.48, 31.33], [-2.9, 10.62, 31.34], [-2.43, 13.52, 31.46], [0.04, 14.34, 30.31], [-2.02, 12.28, 28.9], [5.38, 6.53, 28.9], [0.86, 11.87, 28.83], [0.04, 14.34, 27.65], [-0.37, 11.45, 26.3], [-2.84, 10.63, 26.3], [-2.43, 13.51, 26.3], [0.03, 14.36, 24.96], [-2.07, 12.29, 23.73], [5.45, 6.5, 23.55], [0.86, 11.91, 23.79], [-0.06, 14.36, 22.11], [-0.4, 11.38, 21.41], [-2.85, 10.54, 21.02], [-2.35, 13.37, 20.87], [0.52, 12.62, 18.9], [-5.25, 9.84, 31.33], [0.39, 0.76, 31.34], [0.85, 3.65, 31.46], [3.32, 4.48, 30.31], [1.27, 2.41, 28.9], [0.44, 4.88, 28.9], [-4.08, 10.23, 28.83], [3.33, 4.47, 27.65], [-5.3, 9.81, 26.3], [0.45, 0.77, 26.3], [0.86, 3.64, 26.3], [3.33, 4.47, 25.01], [1.3, 2.42, 23.7], [0.45, 4.87, 23.75], [-4.06, 10.23, 23.73], [3.47, 4.47, 22.29], [-5.25, 9.91, 21.21], [0.42, 1.03, 21.23], [0.93, 3.84, 21.17], [3.3, 4.25, 19.4]], "relaxed_positions_A": [[-6.06, 8.29, 6.94], [-0.16, 15.74, 7.1], [-3.67, 8.66, 7.35], [1.77, 2.4, 8.39], [2.54, 5.71, 8.45], [-6.06, 8.15, 8.26], [-0.04, 5.58, 8.55], [-3.95, 10.7, 8.51], [0.42, 4.34, 8.47], [-4.28, 11.98, 8.52], [-1.53, 8.29, 8.72], [5.73, 5.91, 9.25], [-1.54, 10.77, 9.18], [-4.59, 8.59, 10.43], [0.42, 7.83, 10.34], [-2.16, 8.36, 9.95], [3.74, 6.12, 10.68], [0.39, 2.1, 10.64], [2.38, 6.24, 10.77], [1.73, 1.9, 10.74], [-2.04, 12.33, 11.04], [-4.48, 11.93, 11.17], [0.42, 4.54, 11.16], [5.75, 6.55, 12.42], [-1.66, 9.9, 12.36], [-2.06, 12.35, 12.4], [-4.11, 9.91, 12.78], [0.0, 6.53, 12.78], [-4.11, 8.58, 12.78], [0.0, 7.86, 12.78], [2.06, 4.11, 13.14], [1.64, 1.64, 13.19], [2.47, 6.58, 13.19], [-0.41, 12.75, 14.46], [-3.71, 11.93, 14.4], [2.07, 4.22, 14.49], [-0.35, 10.31, 14.89], [4.54, 6.11, 15.29], [-1.66, 10.33, 14.76], [5.8, 6.26, 14.92], [-6.2, 8.16, 15.21], [-0.4, 16.01, 15.3], [-3.75, 8.69, 15.2], [1.6, 2.51, 16.48], [2.45, 5.78, 16.51], [-6.13, 8.27, 16.55], [-0.04, 5.77, 16.68], [-4.16, 10.69, 16.55], [-0.2, 4.51, 16.96], [-4.35, 11.6, 17.54], [-1.87, 8.3, 16.95], [5.72, 5.92, 17.72], [-1.75, 10.76, 17.29], [-4.67, 9.06, 18.34], [0.2, 7.78, 18.35], [-2.34, 8.09, 18.16], [3.59, 6.33, 18.73], [0.36, 2.26, 19.32], [2.34, 6.5, 19.3], [1.64, 1.82, 19.26], [2.16, 8.29, 6.94], [-0.16, 7.52, 7.1], [4.55, 8.66, 7.35], [1.77, 10.62, 8.39], [-5.68, 5.71, 8.45], [2.16, 8.15, 8.26], [-0.04, 13.8, 8.55], [4.27, 10.7, 8.51], [0.42, 12.56, 8.47], [3.94, 11.98, 8.52], [6.69, 8.29, 8.72], [-2.49, 5.91, 9.25], [-1.54, 2.55, 9.18], [3.64, 8.59, 10.43], [-7.8, 7.83, 10.34], [6.06, 8.36, 9.95], [-4.48, 6.12, 10.68], [0.39, 10.32, 10.64], [-5.84, 6.24, 10.77], [1.73, 10.12, 10.74], [-2.04, 4.11, 11.04], [3.74, 11.93, 11.17], [0.42, 12.76, 11.16], [-2.47, 6.55, 12.42], [-1.66, 1.68, 12.36], [-2.06, 4.12, 12.4], [4.11, 9.91, 12.78], [0.0, 14.75, 12.78], [4.11, 8.58, 12.78], [0.0, 16.08, 12.78], [2.06, 12.33, 13.14], [1.64, 9.86, 13.19], [-5.75, 6.58, 13.19], [-0.39, 4.52, 14.36], [4.49, 11.97, 14.38], [2.04, 12.41, 14.5], [-0.35, 2.09, 14.82], [-3.78, 6.17, 15.12], [-1.67, 1.8, 14.76], [-2.48, 6.18, 14.83], [2.1, 8.18, 15.23], [-0.4, 7.77, 15.16], [4.56, 8.65, 15.2], [1.6, 10.66, 16.42], [-5.76, 5.78, 16.56], [1.84, 8.2, 16.53], [0.04, 14.05, 17.13], [4.09, 10.61, 16.66], [-0.43, 12.76, 16.97], [4.46, 11.83, 16.97], [6.25, 8.28, 17.42], [-2.48, 5.67, 17.32], [-1.58, 2.43, 17.06], [3.88, 8.75, 18.4], [0.41, 16.01, 18.56], [6.26, 8.38, 18.79], [-4.56, 6.01, 19.18], [-0.42, 10.64, 19.48], [2.56, 13.39, 19.21], [0.38, 10.33, 18.4], [6.26, 8.13, 31.38], [3.68, 7.28, 31.38], [4.14, 10.17, 31.5], [-1.61, 2.77, 30.36], [4.56, 8.93, 28.95], [3.73, 11.4, 28.95], [7.43, 8.53, 28.88], [-1.61, 2.77, 27.69], [6.21, 8.1, 26.34], [3.74, 7.29, 26.34], [4.15, 10.16, 26.35], [-1.6, 2.76, 25.1], [4.55, 8.89, 23.74], [3.73, 11.41, 23.76], [7.37, 8.52, 23.72], [-1.6, 2.79, 22.48], [6.24, 8.15, 20.89], [3.79, 7.04, 21.04], [4.15, 10.14, 21.18], [-1.58, 2.69, 19.99], [-3.61, 4.84, 31.38], [2.03, 12.21, 31.38], [-5.73, 6.88, 31.5], [-3.26, 7.71, 30.36], [-5.31, 5.64, 28.95], [-6.13, 8.11, 28.95], [-2.43, 5.24, 28.88], [-3.25, 7.7, 27.69], [-3.66, 4.81, 26.34], [2.09, 12.22, 26.34], [-5.72, 6.87, 26.35], [-3.25, 7.67, 25.1], [-5.31, 5.67, 23.69], [-6.21, 8.08, 23.76], [-2.47, 5.22, 23.73], [-3.26, 7.75, 22.54], [-3.68, 4.8, 20.99], [2.09, 12.29, 21.33], [-5.78, 7.03, 21.13], [-3.02, 7.32, 19.93], [1.32, 6.49, 31.38], [-1.25, 5.63, 31.38], [-0.79, 8.53, 31.5], [1.68, 9.35, 30.36], [-0.38, 7.29, 28.95], [-1.2, 9.76, 28.95], [2.5, 6.88, 28.88], [1.68, 9.35, 27.69], [1.27, 6.46, 26.34], [-1.2, 5.64, 26.34], [-0.79, 8.52, 26.35], [1.69, 9.35, 25.1], [-0.38, 7.24, 23.79], [-1.19, 9.78, 23.81], [2.52, 6.84, 23.74], [1.68, 9.32, 22.58], [1.28, 6.56, 21.13], [-1.28, 5.61, 21.19], [-0.79, 8.48, 21.27], [1.61, 9.89, 20.12], [-0.32, 11.42, 31.38], [-2.9, 10.57, 31.38], [-2.44, 13.46, 31.5], [0.03, 14.28, 30.36], [-2.02, 12.22, 28.95], [5.37, 6.47, 28.95], [0.85, 11.81, 28.88], [0.03, 14.28, 27.69], [-0.37, 11.39, 26.34], [-2.84, 10.58, 26.34], [-2.43, 13.45, 26.35], [0.06, 14.33, 25.05], [-2.09, 12.27, 23.68], [5.43, 6.45, 23.58], [0.85, 11.88, 23.84], [-0.07, 14.32, 22.18], [-0.42, 11.34, 21.43], [-2.91, 10.59, 21.09], [-2.34, 13.37, 20.82], [0.56, 12.66, 18.94], [-5.25, 9.78, 31.38], [0.39, 0.7, 31.38], [0.85, 3.6, 31.5], [3.32, 4.42, 30.36], [1.27, 2.36, 28.95], [0.44, 4.83, 28.95], [-4.08, 10.17, 28.88], [3.32, 4.42, 27.69], [-5.3, 9.75, 26.34], [0.45, 0.71, 26.34], [0.86, 3.59, 26.35], [3.31, 4.41, 25.08], [1.31, 2.36, 23.69], [0.43, 4.83, 23.77], [-4.05, 10.16, 23.8], [3.43, 4.41, 22.35], [-5.25, 9.85, 21.25], [0.43, 0.96, 21.29], [0.89, 3.81, 21.18], [3.24, 4.19, 19.39]], "largest_force_eV_per_A": 0.141}, "notes_on_the_results": {"warnings": ["The joined cell has rearranged, moving an atom of C in Y₂C₃ by 1.4 Å and an atom of Nb in Nb₃Au by 1.9 Å, and another search could end elsewhere."]}, "run_times": ["structure search with the learned potential PET-MAD and D3 (220 atoms): 1,089 s on 16 vCPUs (Intel Xeon).", "r²SCAN+rVV10 relaxation of a slab in our DFT code, 9 runs (100 to 220 atoms): 110 to 2,374 s each on 16 vCPUs (AMD EPYC, Intel Xeon).", "r²SCAN+rVV10 single point of a slab in our DFT code, 3 runs (220 atoms): 546 to 760 s each on 60 vCPUs (AMD EPYC, Intel Xeon).", "r²SCAN+rVV10 single point of a slab in our DFT code, 5 runs (100 to 120 atoms): 86 to 418 s each on 16 vCPUs (AMD EPYC, Intel Xeon)."]}